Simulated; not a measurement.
{"molecule": "Ir(O2CH)", "what": "How (formato)iridium ionises, takes up an electron and breaks into ions, in the gas", "formula": "CHIrO2", "ligands": {"O2CH": "formato"}, "about": "Each species is calculated as one molecule in vacuum, in its lowest form found. Molecules are chosen to fill series, and some have never been made.", "series": ["The ions of M(O2CH), in the gas", "The ions of IrX, in the gas", "The ions of Ir(O2CH)ₙ, in the gas", "Ions by the loss of O2CH from M(O2CH), in the gas", "Ions by the loss of X from IrX, in the gas", "Ions by the loss of O2CH from Ir(O2CH)ₙ, in the gas"], "method": {"program": "PySCF 2.15.1, with density fitting. Our own code converges most of its orbitals, by direct minimisation, moves the atoms, and does some of its sums in a faster order.", "structures": "Relaxed in ωB97X-D3(BJ) and def2-TZVP (def2-SVP on C and H past 12 atoms), with core potentials beyond Kr, and with diffuse s and p functions for an anion. Differences of its forces gave the harmonic vibrations. Hirshfeld's charges and spins rest on spherical, spin-restricted Hartree–Fock atoms in their ground configurations, with fractional fillings.", "search": "A neutral's shapes, conformers and spins were searched with the learned potential OrbMol-v2, and then with DFT. Each ion was relaxed in its likely spins, first in def2-SVP, from the neutral's structure, from forms that the potential proposed and, with up to 8 atoms, from stretched and bent ones. It's the lowest form that any start reached, even if its bonds changed. Other isomers weren't searched for, and may lie lower.", "energies": "Differences of single points on those structures, with all electrons and scalar relativity (X2C), in x2c-TZVPPall with diffuse s, p and d functions (on H, x2c-TZVPall with a diffuse s). Each electronic state is the lowest found in ωB97X-D3(BJ), and the other methods start from it. Open shells are unrestricted, and so is a singlet where that was found to lower it. The main method is ωB97M-V, whose VV10 term is added after convergence, and B2GP-PLYP is a double hybrid. Each species has the spin that is lowest in ωB97M-V, unless all three other functionals put another lower. PBE0, and r²SCAN more so, tend to spread a hole or an extra electron too widely, which makes such ions too stable. An anion counts only if it holds its electron, in ωB97M-V and at its own structure, since the energy of one that doesn't depends on the basis.", "CCSD(T)": "On BHandHLYP's determinant of the same state, in x2c-QZVPPall with diffuse s to f functions (on H, x2c-TZVPPall with diffuse s and p). The empty orbitals are cut to the natural ones with fillings over about 10⁻⁴, and MP2 adds the rest. The valence is correlated, with the outer core of groups 1 to 12 and the filled d shell of groups 13 and 14. It isn't extrapolated to a complete basis.", "shared_terms": "Every method's value includes the same spin–orbit shift, from two-component X2C with Boettger's screening, in a split-valence basis, with 30% exact and 70% non-collinear Slater exchange, whose spin part is scaled where a transition metal's spin would otherwise change. In tests that scaling itself lowered a state by up to 0.14 eV (2% of an ionisation energy), and which states had it isn't recorded. The shift can also miss much of a degenerate level's lowering, which matters most in small radicals of heavy metals. Adiabatic values and thresholds are for 0 K, with the same unscaled zero-point energies. Vertical ones have none. An affinity is positive where the anion lies below the neutral.", "neutrals_whose_search_was_refined_in_PBE0-D3(BJ)_in_dft": ["O2CH"]}, "checks_against_measurements": ["On 24 measured vertical ionisation energies of transition metals' compounds (d⁰ and d¹⁰ halides and oxides, metallocenes and two carbonyls), ωB97M-V is off by a mean of 0.22 eV (2.3%), which passes the limit of 5% that was set beforehand, as do its trends. It had no case like this one, so this counts as unchecked.", "On 23 measured adiabatic ionisation energies of transition metals' compounds (small oxides, carbonyls, Cp compounds and three monofluorides), ωB97M-V is off by a mean of 0.22 eV (2.9%), which passes the limit of 5% that was set beforehand, as do its trends. It had no case like this one, so this counts as unchecked.", "On 36 measured adiabatic electron affinities of transition metals' compounds (mostly oxides and carbonyls, with only two halides), ωB97M-V is off by a mean of 0.20 eV (9.8%), which passes the limit of 12% that was set beforehand, as do its trends. It had no case like this one, so this counts as unchecked.", "On 14 measured vertical detachment energies (two thirds of them of metal halides' closed-shell anions), ωB97M-V is off by a mean of 0.13 eV (2.7%), but that is too few to judge. It gave no value for 1 more. Its mean signed error is -2.0%, and its largest is 0.22 eV. Its differences between related molecules are 17% off, and 5 of the 5 that are clearly not zero have the right sign. The other methods' mean errors are PBE0-D3(BJ) 11.1% on 14, r²SCAN-D4 15.0% on 14, B2GP-PLYP-D3(BJ) 5.4% on 14, CCSD(T) 1.2% on 14.", "On 16 measured thresholds of dissociative ionisation (of halomethanes, three hydrides and three carbonyls), ωB97M-V is off by a mean of 0.25 eV (2.1%), which passes the limit of 3% that was set beforehand, as do its trends. It had no case like this one, so this counts as unchecked.", "Vertical affinities and the other thresholds have no check of their own."], "check_of_the_search": "120 of these molecules, of up to 25 atoms, were drawn at random and calculated again from other starts, with twice the search. Of 63 main-group ones, 59 kept their ionisation energies and adiabatic affinity within 0.05 eV (about 0.5% of an ionisation energy), and in 1 a value changed by over 0.2 eV or only one search found the ion. Of 57 with a transition metal, 54 kept their ionisation energies and adiabatic affinity within 0.05 eV (about 0.5% of an ionisation energy), and in none a value changed by over 0.2 eV or only one search found the ion.", "check_in_a_second_code": "Psi4 1.11 repeated ωB97M-V's single points for 56 small molecules drawn at random, from its own first guess and with no search for the electronic state. Of 99 adiabatic ionisation energies and affinities, 88 agree within 0.02 eV (about 0.2% of an ionisation energy, or 1% of an affinity), and 9 differ by over 0.1 eV. In 8 of those Psi4's total energies are the higher, as they would be if it stopped in a higher state. The median difference is 0.3 meV. ", "doubts": ["Some of these results are doubtful; see the notes after them."], "ionisation": {"vertical_ionisation_energy": {"eV": {"ωB97M-V": 8.66, "PBE0-D3(BJ)": 8.57, "r²SCAN-D4": 8.58, "B2GP-PLYP-D3(BJ)": 8.67, "CCSD(T)": 8.66}, "agreement": "They agree on its sign, and span 0.10 eV (1% of ωB97M-V's).", "of_which_eV": {"spin–orbit": 0.09}}, "adiabatic_ionisation_energy": {"eV": {"ωB97M-V": 8.04, "PBE0-D3(BJ)": 8.04, "r²SCAN-D4": 8.1, "B2GP-PLYP-D3(BJ)": 8.09, "CCSD(T)": 8.06}, "agreement": "They agree on its sign, and span 0.06 eV (1% of ωB97M-V's).", "of_which_eV": {"zero-point": 0.03, "spin–orbit": 0.05}}, "the_ion's_relaxation_from_the_neutral's_structure_in_ωB97M-V_eV": -0.62, "the_orbital_that_is_emptied_in_ωB97M-V": {"percent_on": {"Ir 5d": 76, "Ir 6s": 21}, "rms_radius_Å": 1.3, "without_that_electron_it_is_a": "quartet"}}, "attachment": {"vertical_electron_affinity": {"eV": {"ωB97M-V": 1.28, "PBE0-D3(BJ)": 1.4, "r²SCAN-D4": 1.53, "B2GP-PLYP-D3(BJ)": 1.45, "CCSD(T)": 1.52}, "agreement": "They agree on its sign, and span 0.25 eV (20% of ωB97M-V's).", "of_which_eV": {"spin–orbit": -0.17}}, "adiabatic_electron_affinity": {"the_ion_is": "rearranged", "eV": {"ωB97M-V": 1.9, "PBE0-D3(BJ)": 2.01, "r²SCAN-D4": 2.07, "B2GP-PLYP-D3(BJ)": 2.01, "CCSD(T)": 2.11}, "agreement": "They agree on its sign, and span 0.21 eV (11% of ωB97M-V's).", "of_which_eV": {"zero-point": 0.01, "spin–orbit": 0.05}}, "anion's_vertical_detachment_energy": {"the_ion_is": "rearranged", "eV": {"ωB97M-V": 2.31, "PBE0-D3(BJ)": 2.3, "r²SCAN-D4": 2.3, "B2GP-PLYP-D3(BJ)": 2.34, "CCSD(T)": 2.52}, "agreement": "They agree on its sign, and span 0.22 eV (10% of ωB97M-V's).", "of_which_eV": {"spin–orbit": -0.15}}, "the_ion's_relaxation_from_the_neutral's_structure_in_ωB97M-V_eV": -0.39, "the_extra_electron's_orbital_in_the_relaxed_anion_in_ωB97M-V": {"percent_on": {"Ir 6s": 68, "Ir 5d": 24, "beyond the free atoms' filled and partly filled shells": 5}, "rms_radius_Å": 1.8, "without_that_electron_it_is_a": "triplet"}, "notes": ["Ir(O2CH)⁻ has 1 stretched or broken Ir–O bond (4.04 Å).", "A spectrum is unlikely to show the adiabatic value, since that form is so unlike the neutral, and a barrier may lie between them.", "In the search's def2-SVP, the lowest form with the neutral's bonds is a quartet 0.2 eV higher, which may not be a minimum."]}, "breaking": {"a_threshold_is": "The least energy that an electron has to bring, for two parts at rest in their lowest forms. An ion can appear later than that, since no barrier or rate of breaking is calculated, and attachment happens only at the molecule's resonances, which aren't calculated either. A negative threshold means that the step gives out energy. To break a bond into neutrals or an ion pair, an electron usually has to excite the molecule first, which can take several eV more than the energy given. Only the breaks that are listed were calculated, and another, such as one within a ligand or the loss of H2 or HX, may need less.", "breaks": [{"parts": [{"species": "Ir", "name": "iridium atom", "spins": {"Ir": "quartet", "Ir⁺": "quintet", "Ir⁻": "triplet"}, "in_ωB97M-V_eV": {"adiabatic ionisation energy": 8.86, "adiabatic electron affinity": 1.39}}, {"species": "O2CH", "name": "the neutral radical of the formato ligand", "spins": {"O2CH": "doublet", "O2CH⁺": "singlet", "O2CH⁻": "singlet"}, "in_ωB97M-V_eV": {"adiabatic ionisation energy, to O2CH⁺ (rearranged)": 7.45, "adiabatic electron affinity": 3.5}, "notes": ["O2CH⁺ has 1 stretched or broken C–H bond (1.91 Å) and 1 new O–H contact at a bonding distance (0.99 Å).", "In the search's def2-SVP, the lowest form with the neutral's bonds is a triplet 4.2 eV higher, which may not be a minimum."]}], "thresholds": [{"bond dissociation energy at 0 K": "Ir(O2CH) → Ir + O2CH", "eV": {"ωB97M-V": 3.31, "PBE0-D3(BJ)": 2.99, "r²SCAN-D4": 3.06, "B2GP-PLYP-D3(BJ)": 3.27, "CCSD(T)": 3.3}, "agreement": "They agree on its sign, and span 0.32 eV (10% of ωB97M-V's).", "of_which_eV": {"zero-point": -0.14, "spin–orbit": -0.12}}, {"dissociative ionisation": "e⁻ + Ir(O2CH) → Ir⁺ + O2CH + 2 e⁻", "eV": {"ωB97M-V": 12.18, "PBE0-D3(BJ)": 11.85, "r²SCAN-D4": 11.9, "B2GP-PLYP-D3(BJ)": 12.08, "CCSD(T)": 11.97}, "agreement": "They agree on its sign, and span 0.33 eV (3% of ωB97M-V's).", "of_which_eV": {"zero-point": -0.14, "spin–orbit": -0.06}, "dissociation_energy_of_Ir(O2CH)⁺_into_these_in_ωB97M-V_eV": 4.13}, {"dissociative ionisation": "e⁻ + Ir(O2CH) → Ir + O2CH⁺ (rearranged) + 2 e⁻", "eV": {"ωB97M-V": 10.76, "PBE0-D3(BJ)": 10.64, "r²SCAN-D4": 10.87, "B2GP-PLYP-D3(BJ)": 10.62, "CCSD(T)": 10.72}, "agreement": "They agree on its sign, and span 0.25 eV (2% of ωB97M-V's).", "of_which_eV": {"zero-point": -0.04, "spin–orbit": -0.12}, "dissociation_energy_of_Ir(O2CH)⁺_into_these_in_ωB97M-V_eV": 2.72}, {"dissociative attachment": "e⁻ + Ir(O2CH) → Ir⁻ + O2CH", "eV": {"ωB97M-V": 1.92, "PBE0-D3(BJ)": 1.58, "r²SCAN-D4": 1.47, "B2GP-PLYP-D3(BJ)": 1.77, "CCSD(T)": 1.64}, "agreement": "They agree on its sign, and span 0.45 eV (23% of ωB97M-V's).", "of_which_eV": {"zero-point": -0.14, "spin–orbit": 0.1}, "dissociation_energy_of_Ir(O2CH)⁻_into_these_in_ωB97M-V_eV": 3.82}, {"dissociative attachment": "e⁻ + Ir(O2CH) → Ir + O2CH⁻", "eV": {"ωB97M-V": -0.18, "PBE0-D3(BJ)": -0.35, "r²SCAN-D4": -0.14, "B2GP-PLYP-D3(BJ)": -0.34, "CCSD(T)": -0.28}, "agreement": "They agree on its sign, and span 0.21 eV (117% of ωB97M-V's).", "of_which_eV": {"zero-point": -0.08, "spin–orbit": -0.12}, "dissociation_energy_of_Ir(O2CH)⁻_into_these_in_ωB97M-V_eV": 1.72}, {"ion pair": "e⁻ + Ir(O2CH) → Ir⁺ + O2CH⁻ + e⁻", "eV": {"ωB97M-V": 8.68, "PBE0-D3(BJ)": 8.51, "r²SCAN-D4": 8.7, "B2GP-PLYP-D3(BJ)": 8.47, "CCSD(T)": 8.39}, "agreement": "They agree on its sign, and span 0.31 eV (4% of ωB97M-V's).", "of_which_eV": {"zero-point": -0.08, "spin–orbit": -0.06}}]}], "notes": ["In ωB97M-V the lowest dissociative ionisation here is e⁻ + Ir(O2CH) → Ir + O2CH⁺ (rearranged) + 2 e⁻, at 10.76 eV. It's the lowest in the other methods too.", "Of the thresholds given, the lowest whose ion keeps its own bonds is e⁻ + Ir(O2CH) → Ir⁺ + O2CH + 2 e⁻, at 12.18 eV.", "In ωB97M-V the lowest dissociative attachment here is e⁻ + Ir(O2CH) → Ir + O2CH⁻, at -0.18 eV. It's the lowest in the other methods too."]}, "structures": [{"species": "Ir(O2CH)", "spin": "triplet", "⟨S²⟩_in_ωB97M-V": 2.02, "spins_relaxed": ["singlet", "triplet", "quintet"], "electronic_energies_of_other_low_spins_over_this_one_eV": {"singlet": {"ωB97M-V": 0.13, "PBE0-D3(BJ)": 0.1, "r²SCAN-D4": 0.05, "B2GP-PLYP-D3(BJ)": 0.14, "note": "This is a mixture of spins (⟨S²⟩ is 0.72 in ωB97M-V), so the pure singlet's gap may differ much."}}, "starts_relaxed": {"by the learned potential": 78, "by DFT": 15}, "in_ωB97X-D3(BJ)": {"parts": [{"part": "Ir", "count": 1, "Hirshfeld_charge_e": 0.24, "Hirshfeld_spin": 1.85}, {"part": "O2CH", "count": 1, "distances_Å": {"Ir–O": [2.065, 2.289]}, "Hirshfeld_charge_e": -0.24, "Hirshfeld_spin": 0.15}], "angles_degrees": {"O–Ir–O": [60]}, "zero_point_energy_eV": 0.632, "harmonic_wavenumbers_cm⁻¹": "164 339 381 822 1064 1308 1408 1599 3108", "atoms_Å": "Ir 0.000 0.000 0.000; O 1.607 0.756 -1.055; C 0.891 1.416 -1.875; O -0.354 1.392 -1.782; H 1.396 1.995 -2.657"}}, {"species": "Ir(O2CH)⁺", "spin": "doublet", "⟨S²⟩_in_ωB97M-V": 0.75, "spins_relaxed": ["doublet", "quartet", "sextet"], "starts_relaxed": {"by the learned potential": 32, "by DFT": 7}, "in_ωB97X-D3(BJ)": {"parts": [{"part": "Ir", "count": 1, "Hirshfeld_charge_e": 0.81, "Hirshfeld_spin": 1.0}, {"part": "O2CH", "count": 1, "distances_Å": {"Ir–O": [1.989, 1.989]}, "Hirshfeld_charge_e": 0.19, "Hirshfeld_spin": 0.0}], "angles_degrees": {"O–Ir–O": [65]}, "zero_point_energy_eV": 0.662, "harmonic_wavenumbers_cm⁻¹": "384 488 519 882 1054 1239 1408 1504 3196", "atoms_Å": "Ir 0.000 0.000 0.000; O 1.643 0.656 -0.909; C 0.943 1.338 -1.731; O -0.313 1.229 -1.532; H 1.375 1.950 -2.524"}}, {"species": "Ir(O2CH)⁻", "spin": "doublet", "⟨S²⟩_in_ωB97M-V": 0.85, "spins_relaxed": ["doublet", "quartet"], "electronic_energies_of_other_low_spins_over_this_one_eV": {"quartet": {"ωB97M-V": 0.04, "PBE0-D3(BJ)": 0.0, "r²SCAN-D4": -0.04, "B2GP-PLYP-D3(BJ)": -0.05}}, "starts_relaxed": {"by the learned potential": 28, "by DFT": 8}, "in_ωB97X-D3(BJ)": {"parts": [{"part": "Ir", "count": 1, "Hirshfeld_charge_e": -0.46, "Hirshfeld_spin": 1.0}, {"part": "O2CH", "count": 1, "distances_Å": {"Ir–O": [1.982, 4.045]}, "Hirshfeld_charge_e": -0.54, "Hirshfeld_spin": 0.0}], "angles_degrees": {"O–Ir–O": [17]}, "zero_point_energy_eV": 0.618, "harmonic_wavenumbers_cm⁻¹": "136 192 365 827 1066 1316 1399 1722 2944", "atoms_Å": "Ir 0.000 0.000 0.000; O -1.012 1.661 0.383; C -1.106 2.594 -0.508; O -1.710 3.647 -0.362; H -0.583 2.376 -1.460"}}], "notes_on_the_results": {"doubts": ["The singlet of Ir(O2CH) lies too close to its triplet to be sure of its spin.", "The methods disagree on the spin of Ir(O2CH)⁻: the quartet is lower in r²SCAN-D4 and B2GP-PLYP-D3(BJ), by up to 0.05 eV. The relaxed Ir(O2CH)⁻ is taken as the doublet in every method.", "In the reference determinant of CCSD(T), Ir(O2CH)⁻ is a mixture of spins (⟨S²⟩ is 0.99, against 0.75 for a pure doublet), which makes CCSD(T) and B2GP-PLYP-D3(BJ) less sure.", "The methods disagree on the spin of Ir⁺: the triplet is lower in ωB97M-V, by up to 0.13 eV. The relaxed Ir⁺ is taken as the quintet in every method.", "In r²SCAN-D4, Ir(O2CH) at the anion's structure slid away from the electronic state that it started in."]}, "run_times": ["search over shapes, conformers and spins, with the learned potential OrbMol-v2 (5 atoms): 39 s on 4 vCPUs (AMD EPYC).", "ωB97X-D3(BJ) relaxations of a neutral species, with its vibrations, and its single points in four functionals and with spin–orbit coupling, and its ions at that structure, its Hartree–Fock orbitals and its dipole in small fields, in PySCF, 3 runs (1 to 5 atoms): 156 to 1,713 s each on 4 vCPUs (AMD EPYC).", "CCSD(T) in a quadruple-zeta basis, in PySCF, 6 runs (5 atoms): 267 to 850 s each on 16 vCPUs (AMD EPYC).", "search over the ions' shapes, conformers and spins, with the learned potential OrbMol-v2, 2 runs (4 to 5 atoms): 25 to 30 s each on 4 vCPUs (AMD EPYC).", "ωB97X-D3(BJ) relaxations of a cation, with its vibrations, and its single points in four functionals and with spin–orbit coupling, in PySCF, 3 runs (1 to 5 atoms): 100 to 672 s each on 4 vCPUs (AMD EPYC).", "ωB97X-D3(BJ) relaxations of an anion, with its vibrations, and its single points in four functionals and with spin–orbit coupling, in PySCF, 3 runs (1 to 5 atoms): 104 to 1,548 s each on 4 vCPUs (AMD EPYC, Intel Xeon).", "CCSD(T) in a quadruple-zeta basis, in PySCF, 6 runs (1 to 4 atoms): 13 to 87 s each on 4 vCPUs (AMD EPYC)."]}